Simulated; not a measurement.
{"formula": "Cs3Sr2USe6", "space_group": "C2/m", "property": "phonon spectrum", "method": {"name": "harmonic phonons by finite displacements in r²SCAN+rVV10", "program": "The DFT code for the forces and phonopy 4.13 for the interpolation, with our own scripts for the force constants and sums", "known_error": "In our tests of r²SCAN on magnetic insulators, mostly with a U, the highest optical frequency at Γ, without any longitudinal shift, was typically 1% from the measured one and at worst 35% (17 crystals), and the entropy, which lacks the spins' part, up to 22% too low (4)."}, "notes": ["The force constants are from frozen waves at 8 distinct wavevectors, on a superlattice that is at least 15 Å across.", "Its magnetic state has less symmetry than its space group, as has any distortion that comes with it, which can split modes, and where it makes two kinds of one named point, the softer is listed.", "The LO–TO splitting is from Born charges and ε∞ found by perturbation theory with PBEsol+U, on the crystal as relaxed in PBEsol+U, with a U of 4 eV on uranium, so the longitudinal modes and the highest frequency are less sure than the rest.", "The optical frequencies at Γ are without the shift of the longitudinal modes.", "The sums over the modes are given whether or not the crystal survives to each temperature, and leave out anharmonicity, thermal expansion and the spins' part.", "An instability between the calculated wavevectors could be missed, as could a weak one to a uniform strain.", "The Debye temperature is that of a Debye spectrum with the same mean frequency, and can lie far from the usual one, which rests on the sound waves.", "The dispersion's lines are in the reciprocal axes of the conventional cell, and run from Γ up to the wave that doubles the primitive cell. A point with * is interpolated, which is least sure for the lowest branches, and can make a real mode imaginary. At ζ = 0 the longitudinal modes have their shift for that direction. The moments make some equivalent directions unlike. Each line is only one of those, and its indices don't say which.", "Wavevectors q are in the reciprocal axes of the conventional cell. After ≡ comes the shortest equivalent one.", "The vibrations are calculated without spin–orbit coupling, which can shift them with such heavy atoms.", "The remaining notes are on the crystal's structure and ground state.", "A partly filled 5f shell has several states in r²SCAN, and a calculation can end in one that is up to 0.1 eV per atom above the lowest, with another gap and another ranking of the magnetic orders.", "The ground state's moments on uranium are the spins alone, without the orbital moments that spin–orbit coupling brings. The real moments on uranium, and their order, may be quite different, or they may vanish.", "r²SCAN puts the filled 5f levels of uranium too high and the empty ones too low, so the real gap may be much wider than r²SCAN's.", "With spin–orbit coupling a gap in r²SCAN+rVV10 is usually too narrow, so it needn't be nearer the real one than the gap without.", "r²SCAN+rVV10 can choose the wrong magnetic order, or give one to a crystal that really has none."], "caution": "The crystal's structure or ground state is in some doubt; see the notes after the results.", "values": {"has_imaginary_modes": false, "highest_frequency_cm-1": 203, "optical_frequencies_at_gamma_cm-1": [43, 52, 53, 55, 55, 58, 63, 69, 70, 78, 94, 98, 101, 105, 106, 106, 107, 114, 115, 122, 129, 135, 135, 137, 138, 139, 143, 149, 152, 165, 169, 181, 184], "highest_longitudinal_frequency_at_gamma_cm-1": 200, "frequencies_at_zone_boundary_cm-1": {"q = (1, 0, 0) ≡ (0, 1, 0)": [29, 37, 44, 46, 49, 52, 54, 56, 56, 68, 71, 72, 79, 82, 84, 86, 90, 106, 109, 112, 115, 121, 129, 131, 131, 135, 139, 140, 141, 146, 151, 162, 168, 175, 190, 192], "q = (0, 0, 1/2)": [32, 33, 38, 43, 49, 51, 54, 55, 63, 65, 67, 69, 77, 82, 99, 101, 105, 105, 107, 109, 113, 114, 122, 129, 135, 137, 138, 139, 142, 142, 149, 151, 165, 169, 185, 203], "q = (1/2, 1/2, 0)": [35, 38, 40, 47, 48, 55, 59, 60, 62, 67, 69, 73, 76, 79, 82, 84, 92, 108, 108, 112, 113, 122, 128, 130, 132, 135, 140, 140, 140, 144, 150, 163, 172, 176, 189, 189], "q = (1/2, 1/2, 1/2)": [39, 39, 40, 44, 48, 50, 51, 58, 60, 63, 70, 74, 77, 78, 84, 89, 96, 106, 108, 112, 113, 123, 129, 130, 132, 135, 139, 140, 142, 144, 153, 161, 173, 176, 184, 189], "q = (1, 0, 1/2) ≡ (0, 1, 1/2)": [39, 40, 40, 46, 46, 52, 55, 57, 65, 67, 71, 71, 71, 79, 82, 85, 96, 107, 108, 113, 115, 122, 129, 130, 131, 135, 138, 138, 140, 146, 155, 160, 174, 179, 184, 188]}, "dispersion_cm-1": {"(ζ, 0, 0)": {"ζ = 0": [0, 0, 0, 44, 53, 55, 55, 55, 58, 63, 70, 70, 79, 94, 98, 101, 106, 106, 107, 107, 114, 115, 122, 129, 135, 135, 138, 138, 139, 149, 152, 155, 169, 177, 184, 196], "ζ = 1/2*": [39, 40, 43, 45, 48, 51, 54, 57, 64, 66, 67, 74, 75, 79, 82, 87, 97, 103, 106, 114, 115, 122, 129, 130, 132, 133, 138, 142, 142, 147, 149, 155, 172, 180, 185, 193], "ζ = 1": [29, 37, 44, 46, 49, 52, 54, 56, 56, 68, 71, 72, 79, 82, 84, 86, 90, 106, 109, 112, 115, 121, 129, 131, 131, 135, 139, 140, 141, 146, 151, 162, 168, 175, 190, 192]}, "(0, ζ, 0)": {"ζ = 0": [0, 0, 0, 43, 53, 53, 55, 57, 59, 63, 69, 70, 78, 94, 98, 101, 105, 106, 107, 107, 114, 115, 122, 129, 135, 135, 137, 138, 143, 149, 152, 153, 165, 181, 184, 196], "ζ = 1/2*": [17, 28, 39, 42, 49, 50, 52, 56, 61, 64, 67, 75, 78, 85, 87, 93, 101, 108, 110, 111, 113, 115, 126, 132, 133, 133, 137, 141, 144, 145, 151, 158, 168, 177, 186, 195], "ζ = 1": [29, 37, 44, 46, 49, 52, 54, 56, 56, 68, 71, 72, 79, 82, 84, 86, 90, 106, 109, 112, 115, 121, 129, 131, 131, 135, 139, 140, 141, 146, 151, 162, 168, 175, 190, 192]}, "(0, 0, ζ)": {"ζ = 0": [0, 0, 0, 43, 53, 54, 55, 55, 58, 63, 69, 70, 81, 98, 101, 103, 106, 106, 107, 108, 114, 115, 122, 129, 135, 135, 137, 138, 139, 143, 149, 152, 165, 169, 184, 200], "ζ = 1/4*": [19, 19, 34, 43, 51, 52, 54, 55, 55, 64, 68, 70, 81, 95, 99, 101, 105, 105, 106, 108, 113, 115, 122, 129, 135, 137, 138, 139, 139, 143, 149, 152, 165, 169, 185, 201], "ζ = 1/2": [32, 33, 38, 43, 49, 51, 54, 55, 63, 65, 67, 69, 77, 82, 99, 101, 105, 105, 107, 109, 113, 114, 122, 129, 135, 137, 138, 139, 142, 142, 149, 151, 165, 169, 185, 203]}}, "density_of_states": {"bin_width_cm-1": 20, "percent_of_modes": [0, 5, 18, 14, 9, 13, 16, 13, 6, 6, 0]}, "mean_frequency_cm-1": 104, "mean_frequency_by_element_cm-1": {"Cs": 59, "Sr": 116, "U": 112, "Se": 121}, "debye_temperature_of_the_mean_frequency_K": 200, "widest_gap_cm-1": 0, "zero_point_energy_meV_per_atom": 19.3, "vibrational_free_energy_meV_per_atom": {"50 K": 18, "100 K": 10, "200 K": -19, "298 K": -61, "600 K": -233, "1000 K": -520}, "vibrational_entropy_J_per_K_mol_atoms": {"50 K": 8.4, "100 K": 20.2, "200 K": 35.7, "298 K": 45.3, "600 K": 62.5, "1000 K": 75.2}, "isochoric_heat_capacity_J_per_K_mol_atoms": {"50 K": 13.1, "100 K": 20.4, "200 K": 23.6, "298 K": 24.3, "600 K": 24.8, "1000 K": 24.9}, "isochoric_specific_heat_at_298_K_J_per_g_K": 0.227, "mean_on_site_force_constant_N_per_m": {"Cs": 31, "Sr": 77, "U": 221, "Se": 75}, "rms_displacement_along_one_axis_at_298_K_Å": {"Cs": 0.147, "Sr": 0.11, "U": 0.089, "Se": 0.111}, "rms_displacement_along_one_axis_at_0_K_Å": {"Cs": 0.049, "Sr": 0.044, "U": 0.03, "Se": 0.046}, "rms_displacement_by_axis_at_298_K_Å": {"Cs": {"a": 0.16, "b": 0.152, "c": 0.134}, "Sr": {"a": 0.103, "b": 0.103, "c": 0.119}, "U": {"a": 0.088, "b": 0.087, "c": 0.093}, "Se": {"a": 0.111, "b": 0.111, "c": 0.111}}}, "structure": {"cell": {"a": 7.648, "b": 13.207, "c": 8.641, "beta": 106.99}, "sites": [["Cs", "2a", 0, 0, 0], ["Cs", "4g", 0, 0.3232, 0], ["Sr", "4h", 0, 0.1656, 0.5], ["U", "2d", 0, 0.5, 0.5], ["Se", "4i", 0.2658, 0, 0.6951], ["Se", "8j", 0.2136, 0.3495, 0.6898]], "relaxed_in": "r²SCAN+rVV10", "starting_structure": "a calculated one from the Alexandria database"}, "ground_state": {"method": "r²SCAN+rVV10", "program": "dft", "energy_above_hull_meV_per_atom": 0, "magnetic_order": "antiferromagnetic"}, "notes_on_the_results": {"notes": ["The zone's boundary is listed only where a wave doubles the cell. The softest mode there has 60% of its kinetic energy on Cs, 21% on Se and 14% on U. Cs moves furthest.", "The spectrum has no gap wider than 6 cm⁻¹.", "The forces are those of its calculated antiferromagnetic order at 0 K.", "The remaining notes are on the crystal's structure and ground state.", "The spins lie 7.6 Å or more apart and hardly couple, so they would be paramagnetic at all but the lowest temperatures.", "The ground state's band edges weren't searched for again with spin–orbit coupling, so its gap with that may be too wide."]}, "run_times": {"this_property": ["r²SCAN+rVV10 single point, 178 runs (spin-polarised): from 4.0 min (24 atoms, 32 k-points) to 47 min (48 atoms, 16 k-points) on 16 vCPUs, summing to 63 h.", "PBEsol+U single point, 4 runs (24 atoms, spin-polarised): from 36 s (18 k-points) to 3.0 min (64 k-points) on 16 vCPUs (Intel Xeon), summing to 6.6 min.", "PBEsol+U single point, 2 runs (24 atoms, 8 k-points, spin-polarised, light settings): 82 to 91 s each on 4 vCPUs (Intel Xeon).", "PBEsol+U search for the lowest filling of the orbitals, 2 runs (24 atoms, 4 k-points, spin-polarised, light settings): 38 to 49 s each on 4 vCPUs (Intel Xeon).", "PBEsol+U relaxation, 2 runs (24 atoms, spin-polarised): 2.8 min (18 k-points, 5 steps) and 3.0 min (32 k-points, 2 steps) on 16 vCPUs (Intel Xeon).", "PBEsol+U single point with band energies, 3 runs (24 atoms, 60 k-points, spin-polarised): from 2.2 min (bands at 30 k-points) to 5.0 min (bands at 107 k-points) on 16 vCPUs (Intel Xeon), summing to 11 min.", "PBEsol+U DFPT permittivity and Born charges with their ground state (24 atoms, 32 k-points, 192-point k-mesh for the field's response in a reduced basis, spin-polarised): 21 min on 32 vCPUs (Intel Xeon).", "phonopy, phonon spectrum and thermal properties from given force constants (12 atoms): 11 s on 4 vCPUs (Intel Xeon).", "phonopy, phonon density of states from given force constants (12 atoms): 5 s on 4 vCPUs (Intel Xeon).", "phonopy, phonon dispersion from given force constants (12 atoms): 4 s on 4 vCPUs (Intel Xeon).", "Together these used 1019 vCPU-hours."]}}